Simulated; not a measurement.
{"formula": "Nb5Sn", "space_group": "Cmmm", "property": "Bader charges", "method": {"name": "r²SCAN, with Bader's analysis of the density", "program": "our DFT code", "known_error": "In our tests on over 100 crystals, our DFT code's and VASP's mean charges of an element differed by 0.01 e in the median, and by about 0.3 e at most, in perchlorates, where our DFT code's match a calculation with all the electrons."}, "notes": ["Sites are numbered by element in the order of the structure's list, and are given only where an element's atoms differ by 0.05 e or more.", "A Bader charge is not an oxidation state: in a salt it's usually smaller, and in an alloy it also counts how the atoms share the space.", "Our own script averages the atoms' charges, and gives any maximum of the density on a bond between two like atoms of a non-metal or metalloid to those atoms.", "Electrons between the atoms, as in an electride, count as an atom's unless the density has a maximum there.", "The values leave out spin–orbit coupling."], "values": {"mean_charges_e": {"Nb": 0.18, "Sn": -0.89}, "charges_of_unlike_sites_e": {"Nb1": 0.29, "Nb2": 0.19, "Nb3": 0.11}, "mean_basin_volumes_Å3": {"Nb": 17.7, "Sn": 22.6}}, "structure": {"cell": {"a": 4.625, "b": 13.806, "c": 3.48}, "sites": [["Nb", "2a", 0, 0, 0], ["Nb", "4i", 0, 0.3248, 0], ["Nb", "4j", 0, 0.1614, 0.5], ["Sn", "2c", 0.5, 0, 0.5]], "relaxed_in": "r²SCAN", "starting_structure": "a calculated one from the Alexandria database"}, "ground_state": {"method": "r²SCAN", "program": "our DFT code", "energy_above_hull_meV_per_atom": 28, "magnetic_order": "none"}, "run_times": {"this_property": ["Our DFT code, r²SCAN single point with Bader charges (6 atoms, 756 k-points): 28 s on 4 vCPUs (AMD EPYC)."]}}